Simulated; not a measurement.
{"formula": "BaZnMnTe3", "space_group": "Cmcm", "property": "lattice thermal conductivity", "of": {"temperature_K": 300}, "method": {"name": "the phonons' Boltzmann equation with three-phonon, four-phonon and isotope scattering but none by spins, and wave-like tunnelling between branches, on forces from r²SCAN+rVV10", "program": "The DFT code, phono3py 4.13 and FourPhonon 1.3, with our own scripts for the force constants", "known_error": "In our test of r²SCAN near 300 K on 7 crystals with such strongly damped phonons, it was typically a factor of 1.4 from the measured value, and mostly too low. None of those was a metal or a magnet, or held hydrogen."}, "notes": ["The crystal is taken as perfectly ordered, and any mixing of its elements on one kind of site, as in a solid solution, would usually lower the conductivity, and greatly if their masses differ widely.", "The conductivity is a mean over directions, for the perfect lattice as it is at 0 K, whether or not that survives to this temperature.", "The force constants were fitted to the forces in 118 randomly displaced supercells, with Born charges found by perturbation theory with PBEsol+U, on the crystal as relaxed in that, with a U of 3.9 eV on Mn.", "The forces are those of the antiferromagnetic state that was calculated, at 0 K. Heat that the spins carry is left out, and so is their scattering of phonons. That scattering would lower the lattice's part, above all where the spins are disordered. In our test at 300 K, MnF₂, MnO and MnTe, and NiO and Fe₂O₃ with a U, came out at 0.7 to 1.4 times their measured conductivities, but Cr₂O₃ at 3.4 times.", "The strongest bonds set the cubic forces' share, which says little of a loosely held atom.", "The carriers' medians are weighted by the heat that each mode carries, and that of the free path needn't be the product of the other two. These medians follow whichever modes still carry the heat, so more scattering can raise them.", "The carriers' speed along a direction is only its part that way, and the figures that name no direction are of the mean.", "Branches are counted from the lowest at each wavevector.", "The phonons' mesh has 750 wavevectors, and a listed mode's share of the heat is that of all its equivalent wavevectors together. The modes nearest Γ also stand for the longer waves that the mesh misses, so their shares, and those of the lowest frequencies, depend on the mesh.", "Tunnelling between branches is in the conductivity, and is left out of the shares of the heat and of the medians.", "An element's sites are numbered in the order in which the structure lists them.", "The heat capacity and the diffusivity too are the vibrations' alone.", "Wavevectors q are in the reciprocal axes of the conventional cell. After ≡ comes the shortest equivalent one.", "The values leave out spin–orbit coupling.", "The remaining notes are on the crystal's structure and ground state.", "Without a U, the gap in r²SCAN+rVV10 of a compound with moments on an open d shell can be several times too narrow.", "r²SCAN+rVV10 can choose the wrong magnetic order, or give one to a crystal that really has none."], "caution": "Some of these results are doubtful; see the notes after them.", "values": {"conductivity_W_per_m_K": 0.86, "conductivity_by_axis_W_per_m_K": {"a": 1.3, "b": 0.73, "c": 0.54}, "isotopically_pure_conductivity_W_per_m_K": 0.87, "conductivity_in_100_nm_grains_W_per_m_K": 0.74, "conductivity_by_axis_within_one_100_nm_grain_W_per_m_K": {"a": 1.2, "b": 0.55, "c": 0.5}, "frequency_below_which_heat_is_carried_in_100_nm_grains_cm-1": {"50%": 46, "90%": 91}, "percent_of_heat_by_the_lowest_three_branches_in_100_nm_grains": 43, "lattice_thermal_diffusivity_mm2_per_s": 0.64, "isochoric_heat_capacity_MJ_per_m3_K": 1.35, "heat_carriers": {"median_free_path_nm": 6.1, "median_speed_km_per_s": 1.4, "median_lifetime_ps": 4.5, "percent_of_heat_capacity_that_carries_half_the_heat": 2.3}, "heat_carriers_along_the_best_direction": {"median_speed_km_per_s": 1.2, "median_lifetime_ps": 3.7, "percent_of_heat_capacity_that_carries_half_the_heat": 2.2}, "heat_carriers_along_the_worst_direction": {"median_speed_km_per_s": 0.87, "median_lifetime_ps": 4.4, "percent_of_heat_capacity_that_carries_half_the_heat": 1.1}, "frequency_below_which_heat_is_carried_cm-1": {"50%": 39, "90%": 88}, "percent_of_heat_by_frequency_cm-1": {"0 to 20": 26, "20 to 40": 25, "40 to 60": 21, "60 to 80": 12, "80 to 100": 10, "100 to 120": 2, "over 120": 4}, "percent_of_heat_by_branch": {"1": 14, "2": 17, "3": 21, "4": 6, "5": 6, "6": 4, "7 to 36": 33}, "modes_that_carry_the_most_heat": [{"branch": 3, "at": "q = (0, 1/5, 0)", "equivalent_wavevectors": 2, "frequency_cm-1": 14, "speed_km_per_s": 3.0, "lifetime_ps": 110, "percent_of_heat": 6.3}, {"branch": 3, "at": "q = (1/15, 0, 0)", "equivalent_wavevectors": 2, "frequency_cm-1": 18, "speed_km_per_s": 3.6, "lifetime_ps": 33, "percent_of_heat": 3.2}, {"branch": 2, "at": "q = (1/15, 1/5, 0)", "equivalent_wavevectors": 4, "frequency_cm-1": 12, "speed_km_per_s": 1.7, "lifetime_ps": 81, "percent_of_heat": 3.1}, {"branch": 1, "at": "q = (1/15, 0, 0)", "equivalent_wavevectors": 2, "frequency_cm-1": 10, "speed_km_per_s": 1.9, "lifetime_ps": 47, "percent_of_heat": 1.3}, {"branch": 3, "at": "q = (1/15, 1/5, 0)", "equivalent_wavevectors": 4, "frequency_cm-1": 24, "speed_km_per_s": 3.5, "lifetime_ps": 8.3, "percent_of_heat": 1.3}, {"branch": 1, "at": "q = (1/15, 1/5, 1/5)", "equivalent_wavevectors": 8, "frequency_cm-1": 15, "speed_km_per_s": 1.6, "lifetime_ps": 17, "percent_of_heat": 1.1}, {"branch": 1, "at": "q = (0, 1/5, 1/5)", "equivalent_wavevectors": 4, "frequency_cm-1": 12, "speed_km_per_s": 1.7, "lifetime_ps": 25, "percent_of_heat": 1.1}, {"branch": 3, "at": "q = (1/15, 1/5, 1/5)", "equivalent_wavevectors": 8, "frequency_cm-1": 28, "speed_km_per_s": 2.8, "lifetime_ps": 5.2, "percent_of_heat": 1.1}], "heat_capacity_weighted_anharmonic_linewidth_percent_of_frequency": 4.8, "cubic_forces_at_classical_thermal_displacements_percent_of_harmonic": 25, "four_phonon_percent_of_heat_carrying_phonons_scattering": 13, "tunnelling_percent_of_conductivity": 17}, "structure": {"cell": {"a": 4.37, "b": 14.768, "c": 11.13}, "sites": [["Ba", "4c", 0, 0.244, 0.25], ["Zn", "4c", 0, 0.534, 0.25], ["Mn", "4a", 0, 0, 0], ["Te", "4c", 0, 0.9295, 0.25], ["Te", "8f", 0, 0.3691, 0.5526]], "relaxed_in": "r²SCAN+rVV10", "starting_structure": "a calculated one from the Open Quantum Materials Database"}, "ground_state": {"method": "r²SCAN+rVV10", "program": "dft", "energy_above_hull_meV_per_atom": 61, "magnetic_order": "antiferromagnetic"}, "notes_on_the_results": {"notes": ["The conductivity would be 14% higher without four-phonon scattering, and unchanged in the relaxation-time approximation.", "Our own correction for the longest sound waves, which phono3py's mesh samples poorly, gives 8% of the conductivity.", "The grains' walls are taken to scatter every phonon. The conductivity in grains includes 0.15 W/(m K) of tunnelling, which was calculated again with the walls' scattering added to the modes' widths. The values by axis within one grain include tunnelling.", "Tunnelling isn't calculated again for the mean values without four-phonon scattering and with one isotope of each element, but is held at 0.15 W/(m K).", "By the fitted force constants, the lowest optical mode at Γ is 36 cm⁻¹, with 55% of its kinetic energy on Te (45% on Te2 and 11% on Te1), 26% on Ba and 15% on Mn; and the lowest mode of the waves that double the cell, at the zone-boundary point q = (1, 0, 0) ≡ (0, 1, 0), is 15 cm⁻¹, moving the atoms mostly along c, with 59% of its kinetic energy on Te (37% on Te2 and 21% on Te1), 27% on Ba and 11% on Mn. Under 40 cm⁻¹ the fit can be off by tens of cm⁻¹, and can hide a weak instability. A mode can be low because its atoms are heavy, so these shares needn't show which atom is held most loosely.", "At 300 K its phonons are strongly damped. Heat then also shifts their frequencies, which is left out, and can change the value by a third or more.", "A separate calculation of its harmonic spectrum, by frozen waves, found no imaginary mode at its own wavevectors."]}, "run_times": {"this_property": ["Drawing of randomly displaced supercells: 1 s on 4 vCPUs (Intel Xeon).", "r²SCAN+rVV10 single point, 122 runs (spin-polarised): from 13 s (36 atoms, 2×2×2 k-mesh) to 2.2 min (60 atoms, 2×2×2 k-mesh) on 16 vCPUs, summing to 70 min.", "PBEsol+U single point (12 atoms, 24 k-points, spin-polarised): 32 s on 4 vCPUs (Intel Xeon).", "PBEsol+U single point (12 atoms, 120 k-points, spin-polarised): 12 s on 16 vCPUs (AMD EPYC).", "PBEsol+U relaxation (12 atoms, 81 k-points, spin-polarised, 6 steps): 12 s on 16 vCPUs (AMD EPYC).", "PBEsol+U single point with band energies, 3 runs (12 atoms, 120 k-points, spin-polarised): from 15 s (bands at 21 k-points) to 31 s (bands at 96 k-points) on 16 vCPUs, summing to 61 s.", "PBEsol+U DFPT permittivity and Born charges with their ground state (12 atoms, 80 k-points, 320-point k-mesh for the field's response in a reduced basis, spin-polarised): 18 min on 16 vCPUs (Intel Xeon).", "phono3py and FourPhonon, phonon Boltzmann transport with three-phonon scattering and randomly sampled four-phonon processes, after a fit of force constants to given forces (12 atoms, 750 three-phonon q-points): 4.3 min on 16 vCPUs (AMD EPYC).", "Together these used 25 vCPU-hours."]}}